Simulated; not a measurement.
{"step": "cyclo[C(C)CCHCHCH]* → CCHCHCHCC*", "face": "Ru(0001)", "about": "Part of a network of reactions for the thermal atomic layer deposition of Ru on itself. The slab was cut from the crystal at rev-vdW-DF2's lattice (a = 2.711, c = 4.276 Å), and is 6.4 Å thick, with its lowest 50% of atoms held. In rev-vdW-DF2's tests of this slab with Cl, CO and an adatom, a finer k-mesh than the energies' moved an energy of adsorption by up to 0.01 eV (0.5%), a wider cell (where the site was the same) by 0.01 eV (0.6%), and more held layers by 0.07 eV (3.3%), where the percentages are of those energies' mean size.", "method": "Plane-wave PAW DFT in our DFT code. rev-vdW-DF2 made the structures and vibrations, from starts that learned potentials proposed, and r²SCAN+rVV10, optB88-vdW and RPBE are single points on those structures. optB88-vdW is close kin to rev-vdW-DF2, so their agreement shows little, and RPBE has no dispersion, so it binds large fragments too weakly. A star marks what is adsorbed. Each fragment is alone in its cell on a clean face, where a film that grows is crowded and rough. Energies are electronic, with no zero-point energy unless they say so. The slab is Ru64, with its lowest 32 atoms held, in a cell of 1.02 nm² by 25 Å, with a dipole correction. Its k-mesh is 2×2 shifted for structures and 3×3 shifted for energies, which are extrapolated from a Gaussian smearing of 0.2 eV. Each energy had a search for lower electronic states. rev-vdW-DF2's also tested for a magnet, and the other methods have spin only where it found one. Wavenumbers are with the slab held still, so by the reduced mass the stretch of a bond to one of its atoms is too low, by up to about half where that atom is much the lighter. Reactants and products are each at their lowest found, and apart, from runs that aren't among those timed here. Atoms count as bonded within 1.22 times the sum of their covalent radii plus 0.1 Å, and hollows of different stacking aren't told apart.", "search": "The learned potential PET-MAD began 18 scans and 40 guesses with the bonds half made, and refined the lowest, which it also tried at 24 other places. Another learned potential climbed from 32 copies of the lowest tops. DFT tried 2 of the lowest paths, and a lower one may exist. Moves between sites and conformers are taken to be faster than the step. One calculator jumped between all these structures, which is the likely cause of any warning on its trajectory's energy.", "known_errors": ["Against 15 barriers of small molecules on Ru, Rh, Ir and NiAl, derived from measurements (three are those of functionals that match molecular beams, one of them RPBE), the mean absolute error was 0.41 eV (46% of the mean size) in rev-vdW-DF2, 0.50 (55%) in r²SCAN+rVV10, 0.35 (39%) in optB88-vdW and 0.16 (18%) in RPBE. On average rev-vdW-DF2 put the 7 from the gas 0.56 eV (77%) too low, the 5 splittings on the surface 0.29 eV (31%) too low and the 3 recombinations 0.28 eV (22%) too high. In rev-vdW-DF2, 29 differences between them of over 0.2 eV (0.87 on average) were 58% off, and 86% had the right sign. So rev-vdW-DF2 missed our pass mark (0.2 eV and 25%, with differences under 50% off and 85% right in sign). RPBE met it. Trends between faces are barely tested. No measured case had a halogen, a precursor or a large ligand, or was on Mo or a silicide.", "A random 162 steps were searched again on PET-MAD alone, about three times as hard and from another seed. In rev-vdW-DF2 its top was over 0.1 eV lower (about 14% of a typical barrier) in 24, and that much higher in 11. Only 10 of the lower ones were converged saddles that lead to the products, and those were at most 0.5 eV lower.", "As a test of the program alone, VASP made r²SCAN+rVV10 single points on the same structures for 1099 steps of smaller fragments without spin. Its barriers differed from our DFT code's by a mean 0.004 eV (0.6% of their mean size), and by at most 0.03."], "outcome": "The top is a saddle that was converged on DFT's forces, with a negative curvature along its mode. DFT relaxations from its two sides gave the structures before and after it. Those could stop at 0.05 eV/Å, so either may be a shelf and no true minimum.", "top_above_the_reactants_eV": {"rev-vdW-DF2": 0.79, "r²SCAN+rVV10": 0.86, "optB88-vdW": 0.69, "RPBE": 0.46, "range": "0.40 eV, 57% of their mean size (0.17 eV without RPBE)"}, "reaction_energy_eV": {"rev-vdW-DF2": -0.43, "r²SCAN+rVV10": -0.51, "optB88-vdW": -0.42, "RPBE": -0.47, "range": "0.09 eV, 20% of their mean size (0.09 eV without RPBE)", "signs": "agree"}, "rates": {"about": "By transition-state theory, at kT/h over the highest in free energy of the top and the two sides, with no tunnelling, diffusion or count of equivalent paths. Where two fragments meet, a constant is per site, and is to be multiplied by both coverages. The adsorbate's atoms vibrate harmonically on a rigid slab, with imaginary modes and those under 50 cm⁻¹ raised to that, which understates the entropy of what is loosely bound.", "°C": [200, 300, 400], "forward": {"rev-vdW-DF2_zero_point_change_to_the_top_eV": -0.06, "rev-vdW-DF2_prefactor_over_the_top_at_300_°C_per_s": "5.2e+13", "log10_rate_constant_per_s": {"rev-vdW-DF2": [5.7, 7.2, 8.3], "r²SCAN+rVV10": [5.1, 6.7, 7.8], "optB88-vdW": [6.8, 8.1, 9.0], "RPBE": [9.3, 10.2, 10.8], "range": [4.2, 3.5, 3.0], "range_without_RPBE": [1.7, 1.4, 1.2]}}, "backward": {"rev-vdW-DF2_zero_point_change_to_the_top_eV": -0.03, "rev-vdW-DF2_prefactor_over_the_top_at_300_°C_per_s": "3.3e+13", "log10_rate_constant_per_s": {"rev-vdW-DF2": [0.8, 3.0, 4.6], "r²SCAN+rVV10": [-0.8, 1.8, 3.5], "optB88-vdW": [1.9, 4.0, 5.5], "RPBE": [3.9, 5.7, 6.9], "range": [4.7, 3.9, 3.4], "range_without_RPBE": [2.7, 2.2, 2.0]}}}, "in_rev-vdW-DF2": {"apart": {"cyclo[C(C)CCHCHCH]*": "C to 3 Ru (×2); C to 1 Ru (×3)", "CCHCHCHCC*": "C to 3 Ru (×2); C to 2 Ru; C to 1 Ru (×2)"}, "along_the_path": {"before": {"eV_against_the_top_on_the_structures_mesh": -0.77, "parting_C2–C3_Å": 1.49, "bonded": "C to 3 Ru (×2); C to 1 Ru (×3)"}, "top": {"eV_against_the_top_on_the_structures_mesh": 0.0, "parting_C2–C3_Å": 1.97, "bonded": "C to 3 Ru (×2); C to 1 Ru"}, "after": {"eV_against_the_top_on_the_structures_mesh": -0.43, "parting_C2–C3_Å": 2.54, "bonded": "C to 3 Ru (×2); C to 1 Ru"}}, "at_the_top": {"bonds_to_the_slab_Å": {"C1–Ru(s)": [1.99, 2.03, 2.12], "C2–Ru(s)": [2.15], "C3–Ru(s)": [2.01, 2.14, 2.19]}, "own_bonds_Å": {"C1–C2": 1.38, "C3–C4": 1.42, "C4–H5": 1.09, "C4–C6": 1.41, "C6–H7": 1.09, "C2–C8": 1.39, "C6–C8": 1.39, "C8–H9": 1.09}, "bader_charge_e": -0.94, "bader_charges_e": {"C1": -0.46, "C2": -0.19, "C3": -0.46, "C4": -0.04, "H5": 0.06, "C6": -0.0, "H7": 0.05, "C8": 0.03, "H9": 0.06}, "work_function_eV": {"clean": 5.3, "with_it": 4.67}, "d_band_centre_of_the_bonded_atoms_when_clean_eV": -1.46, "largest_move_of_a_slab_atom_Å": 0.12, "wavenumbers_cm-1": "356i 38 155 186 258 301 344 436 465 502 533 655 665 744 804 883 981 1052 1082 1136 1273 1335 1420 1500 3084 3095 3123", "structure_Å": "C1 0.00 0.00 1.27; C2 0.23 1.10 2.08; C3 1.55 2.40 1.43; C4 1.56 3.20 2.61; H5 2.31 3.98 2.75; C6 0.67 2.81 3.63; H7 0.58 3.35 4.57; C8 0.01 1.61 3.36; H9 -0.58 1.07 4.09; Ru(s) -1.42 -0.74 0.08; Ru(s) 1.44 -0.77 0.07; Ru(s) 0.01 1.71 0.03; Ru(s) 1.36 4.04 0.07; Ru(s) 2.82 1.63 0.08"}}, "run_times": ["a search for a fragment's poses with the learned potential PET-MAD (73 atoms): 515 s on 16 vCPUs (AMD EPYC).", "a search for a step's saddles with the learned potential PET-MAD (73 atoms): 327 s on 16 vCPUs (AMD EPYC).", "rev-vdW-DF2 search for a saddle and its ends in our DFT code, with the learned potential PET-MAD choosing the steps, 2 runs (73 atoms): 252 to 336 s each on 16 vCPUs (AMD EPYC).", "rev-vdW-DF2 relaxation of a slab in our DFT code (64 atoms): 29 s on 16 vCPUs (AMD EPYC).", "rev-vdW-DF2 single point on a slab in our DFT code, with a search for lower electronic states, 3 runs (64 to 73 atoms): 18 to 319 s each on 16 vCPUs (AMD EPYC).", "r²SCAN+rVV10 single point on a slab in our DFT code, with a search for lower electronic states, 2 runs (64 to 73 atoms): 115 to 264 s each on 16 vCPUs (AMD EPYC).", "optB88-vdW single point on a slab in our DFT code, with a search for lower electronic states, 2 runs (64 to 73 atoms): 35 to 54 s each on 16 vCPUs (AMD EPYC).", "RPBE single point on a slab in our DFT code, with a search for lower electronic states, 2 runs (64 to 73 atoms): 31 to 45 s each on 16 vCPUs (AMD EPYC).", "searches for saddles and their ends with a learned potential, and not DFT (73 atoms): 17 s on one shared H100.", "rev-vdW-DF2 force constants of an adsorbate by finite differences in our DFT code, 2 runs (73 atoms): 436 to 471 s each on 16 vCPUs (AMD EPYC)."]}